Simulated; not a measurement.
{"formula": "BiCrF6", "space_group": "R-3", "property": "quasiparticle band gap", "method": {"name": "G₀W₀ from r²SCAN, without phonons or spin–orbit coupling", "program": "VASP 6.6.1", "known_error": "In our tests on 16 magnetic insulators of 3d metals, G₀W₀ from r²SCAN missed the measured gap, mostly an optical one, by 0.35 eV on average and by 1.1 at worst, and was usually too narrow. Our tests of G₀W₀ on magnets broadened the response by 0.4 eV, and not by 0.1 as here, and didn't use VASP's spectral method."}, "notes": ["The d orbitals of Cr are filled as in the ground state, but neither r²SCAN nor G₀W₀ has a U.", "The least direct gap is taken within one spin.", "Spin–orbit coupling on Bi can narrow the gap by tenths of an eV or more where its p or d states form a band edge, above all a degenerate one.", "Excitations within a partly filled d shell can absorb light far below this gap.", "VASP gives the quasiparticle levels, in the ground state's magnetic order, and our own scripts extrapolate them in k-points and basis and interpolate them between k-points.", "Coordinates of k are in the reciprocal axes of the conventional cell.", "The remaining notes are on the crystal's structure and ground state.", "r²SCAN+U can choose the wrong magnetic order, or give one to a crystal that really has none."], "caution": "The crystal's structure or ground state is in some doubt; see the notes after the results.", "structure": {"cell": {"a": 5.264, "c": 14.64}, "sites": [["Bi", "3a", 0, 0, 0], ["Cr", "3b", 0, 0, 0.5], ["F", "18f", 0.0037, 0.2966, 0.5764]], "relaxed_in": "r²SCAN+U (U = 1 eV on Cr)", "starting_structure": "a calculated one from the Alexandria database"}, "values": {"band_gap_eV": 5.64, "gap_type": "indirect", "valence_top_at": "zone-boundary point k = (0, 0.5, 1)", "conduction_bottom_at": "zone-boundary point k = (0.5, 0, 0.5)", "least_direct_gap_eV": 5.88, "least_direct_gap_at": "zone-boundary point k = (0.5, 0, 0.5)", "numerical_error_eV": 0.07, "band_gap_with_spin_orbit_eV": null, "band_gap_in_r²SCAN_eV": 2.95, "distance_between_the_two_spins'_valence_tops_eV": 1.83, "distance_between_the_two_spins'_conduction_bottoms_eV": 0.65, "quasiparticle_weight_at_valence_top": 0.74, "quasiparticle_weight_at_conduction_bottom": 0.77}, "ground_state": {"method": "r²SCAN+U", "program": "our DFT code", "energy_above_hull_meV_per_atom": 43, "band_gap_eV": 3.4, "band_gap_with_spin_orbit_eV": 3.05, "magnetic_order": "ferromagnetic", "kind_of_order_is_decided_in_this_method": false}, "notes_on_the_results": {"notes": ["Both edges belong to the majority spin.", "The valence top of the majority spin lies 1.83 eV above the other spin's, and the conduction bottom of the majority spin lies 0.65 eV below the other spin's. The two bottoms lie 0.77 eV apart in r²SCAN+U and 0.71 eV apart in r²SCAN.", "By their charge within the atoms' spheres, the states at the top are 68% Cr d and 23% F p, and those at the bottom 61% Cr d. Those at the other spin's bottom are 48% Cr d and 16% Bi p. In these runs r²SCAN's own gap is 2.95 eV. The electrons' permittivity ε∞, in the RPA on r²SCAN's orbitals, is 2.7 on the finest mesh. The quasiparticles' weights Z are 0.74 at the top and 0.77 at the bottom.", "Convergence: meshes of 8 and 16 k-points, with the screening and the empty bands cut off at 100 eV, put the two edge states 5.70 eV apart. Extrapolating the mesh changes that by −0.01 eV, and extrapolating the basis by −0.05 eV. These steps are numerical, and only their sum is G₀W₀'s gap. The basis's effect was found on a coarse mesh, with cutoffs of up to 400 eV, and carried to these states by a fit on their orbitals. The gap's numerical error is about ±0.07 eV, mostly from the basis. The error of the conduction bottoms' distance is about ±0.09 eV.", "What spin–orbit coupling adds isn't given, since the runs for it aren't reliable for Bi's 6p shell.", "The main G₀W₀ runs broaden the response by 0.1 eV, on 512 frequencies, and find the self-energy by VASP's spectral method, with their GW step on an unpatched build. Those for the basis's effect, of which only the differences are used, broaden it by 0.4 eV, on 128, with the same method and build. The numerical error has no term for either broadening, which can leave the gap too wide where the starting gap is narrow.", "The remaining notes are on the crystal's structure and ground state.", "The magnetic order is undecided, since the lowest states are too close to rank with confidence.", "The gap depends on the order: in r²SCAN+U and on the same k-points, another state, with opposed spins and no net moment, has a gap that is 0.11 eV wider."]}, "run_times": {"this_property": ["VASP, G₀W₀@r²SCAN quasiparticle energies with ground states in r²SCAN+U and r²SCAN, 4 runs (8 atoms, spin-polarised): from 1.8 min (4 k-points, 304 bands, 100 eV screening cutoff) to 10 min (4 k-points, 1,152 bands, 260 eV screening cutoff) on 16 vCPUs, summing to 22 min.", "VASP, G₀W₀@r²SCAN quasiparticle energies with ground states in r²SCAN+U and r²SCAN (8 atoms, 4 k-points, 2,176 bands, 400 eV screening cutoff, spin-polarised): 35 min on 32 vCPUs (AMD EPYC).", "VASP, r²SCAN+U band energies with and without spin–orbit coupling, including ground states in r²SCAN+U and r²SCAN (8 atoms, 4 k-points, spin-polarised): 2.9 min on 16 vCPUs (AMD EPYC).", "Together these used 25 vCPU-hours."]}}